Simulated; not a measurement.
{"fragment": "CH3CCH2", "formula": "C3H5", "face": "γ-TiAl(110)", "about": "Part of a network of reactions for the thermal atomic layer deposition of TiAl on itself. The slab was cut from the crystal at rev-vdW-DF2's lattice (a = 2.808, c = 4.064 Å), and is 8.4 Å thick, with its lowest 57% of atoms held and Al outermost. Its indices are those of the usual four-atom cell, whose a is √2 times that one. In rev-vdW-DF2 it had the lowest surface energy, by only 1 to 3%, of 8 endings of 5 low-index faces that aren't polar, each in its smallest cell, at chemical potentials midway between those of the film's equilibria with its two neighbouring solids. In rev-vdW-DF2's tests of this slab with Cl, CO and an adatom, a finer k-mesh than the energies' moved an energy of adsorption by up to 0.02 eV (1.3%), a wider cell (where the site was the same) by 0.02 eV (1.4%), and more held layers by 0.09 eV (6.0%), where the percentages are of those energies' mean size. The film is taken to be this form of the crystal, though it may grow in another, or be amorphous. The clean slab has no moment in rev-vdW-DF2, but r²SCAN+rVV10 has a magnetic state that is 5 meV an atom lower, which isn't used.", "method": "Plane-wave PAW DFT. rev-vdW-DF2 made the structures and vibrations, from starts that learned potentials proposed, and r²SCAN+rVV10, optB88-vdW and RPBE are single points on those structures. optB88-vdW is close kin to rev-vdW-DF2, so their agreement shows little, and RPBE has no dispersion, so it binds large fragments too weakly. A star marks what is adsorbed. Each fragment is alone in its cell on a clean face, where a film that grows is crowded and rough. Energies are electronic, with no zero-point energy unless they say so. The slab is Al48Ti36, with its lowest 48 atoms held, in a cell of 1.37 nm² by 25 Å, with a dipole correction. Its k-mesh is 2×2 shifted for structures and 3×3 for energies, which are extrapolated from a Gaussian smearing of 0.2 eV. Each energy had a search for lower electronic states. rev-vdW-DF2's also tested for a magnet, and the other methods have spin only where it found one. Free molecules and solids were relaxed in rev-vdW-DF2 too, in cells and meshes of their own, and each method has one cutoff for them and the slab. Atoms count as bonded within 1.22 times the sum of their covalent radii plus 0.1 Å, and hollows of different stacking aren't told apart. Wavenumbers are with the slab held still, so by the reduced mass the stretch of a bond to one of its atoms is too low, by up to about half where that atom is much the lighter.", "search": "The learned potential PET-MAD relaxed 112 starts, which were made by docking it at random sites. It then tried 64 changes to the lowest. Another learned potential relaxed 144 more starts. DFT relaxed 4 of the proposed structures.", "known_errors": ["Against 9 binding energies of H, O and small molecules on Ru, Rh and Ir, derived from measurements, the mean absolute error was 0.33 eV (29% of the mean size) in rev-vdW-DF2, 0.49 (43%) in r²SCAN+rVV10, 0.33 (29%) in optB88-vdW and 0.29 (25%) in RPBE. In rev-vdW-DF2, all of them were too strong. RPBE's error is mostly that of NH₃ and two alkanes, which it binds too weakly or not at all. In rev-vdW-DF2, 7 differences between them of over 0.2 eV (0.61 on average) were 25% off, and 100% had the right sign. So rev-vdW-DF2 missed our pass mark (0.2 eV and 25%, with differences under 50% off and 85% right in sign). Trends between faces are barely tested. No measured case had a halogen, a precursor or a large ligand, or was on Mo or a compound.", "A random 75 early fragments were searched again, about three times as hard and from another seed. In rev-vdW-DF2 that found a state over 0.1 eV lower (3% of a mean formation energy) in 6 of them, by at most 0.8 eV. The larger ones among them had had about 50 to 65 starts on PET-MAD, where later ones have 112."], "first_starts_that_became_something_else_on_PET-MAD": {"CH3CCH* + H*": 5}, "formation_energy_eV": {"reaction": "3 CH4(g) → CH3CCH2* + 3.5 H2(g)", "rev-vdW-DF2": 2.52, "r²SCAN+rVV10": 2.86, "optB88-vdW": 2.54, "RPBE": 3.73, "range": "1.21 eV, 42% of their mean size (0.34 eV without RPBE)", "signs": "agree"}, "in_rev-vdW-DF2": {"bonded": "C to 1 Al and 2 Ti; H to 1 Ti; C to 2 Al and 1 Ti", "bonds_to_the_slab_Å": {"C1–Al(s)": [2.23], "C1–Ti(s)": [2.29, 2.42], "H2–Ti(s)": [2.01], "C4–Al(s)": [2.01, 2.21], "C4–Ti(s)": [2.34]}, "own_bonds_Å": {"C1–H2": 1.16, "C1–H3": 1.12, "C1–C4": 1.5, "C4–C5": 1.53, "C5–H6": 1.11, "C5–H7": 1.11, "C5–H8": 1.1}, "bader_charge_e": -2.07, "bader_charges_e": {"C1": -0.74, "H2": -0.07, "H3": -0.02, "C4": -1.21, "C5": 0.01, "H6": -0.03, "H7": -0.0, "H8": 0.0}, "work_function_eV": {"clean": 4.29, "with_it": 3.98}, "d_band_centre_of_the_bonded_atoms_when_clean_eV": 1.13, "largest_move_of_a_slab_atom_Å": 0.56, "wavenumbers_cm-1": "141 158 217 248 294 332 454 500 659 841 990 1003 1048 1096 1151 1352 1387 1410 1434 2251 2738 2869 2921 2948", "poses_and_their_eV_above_it_on_the_structures_mesh": [["C to 1 Al and 2 Ti; H to 1 Ti; C to 2 Al and 1 Ti", 0.0], ["C to 1 Al and 2 Ti; H to 1 Ti; C to 2 Al and 1 Ti", 0.02], ["C to 1 Al and 1 Ti; C to 2 Al and 2 Ti", 0.39], ["C to 1 Al; C to 2 Al", 0.52]], "structure_Å": "C1 0.00 0.00 0.73; H2 -0.37 1.10 0.73; H3 0.65 0.02 1.65; C4 -1.10 -0.99 0.93; C5 -1.04 -1.71 2.29; H6 -1.82 -2.50 2.41; H7 -0.07 -2.22 2.42; H8 -1.18 -1.00 3.12; Ti(s) -0.05 -1.33 -1.13; Ti(s) -0.06 1.42 -1.23; Al(s) 2.11 0.00 0.03; Al(s) -2.13 -2.68 -0.06; Al(s) -2.67 0.04 0.21"}, "run_times": ["a search for a fragment's poses with the learned potential PET-MAD (92 atoms): 505 s on 16 vCPUs (AMD EPYC).", "relaxations with a learned potential, and not DFT (92 atoms): 21 s on one shared H100.", "rev-vdW-DF2 relaxation of a slab, 5 runs (84 to 92 atoms): 24 to 737 s each on 16 vCPUs (AMD EPYC, Intel Xeon).", "rev-vdW-DF2 single point on a slab, with a search for lower electronic states, 3 runs (84 to 92 atoms): 22 to 305 s each on 16 vCPUs (AMD EPYC).", "r²SCAN+rVV10 single point on a slab, with a search for lower electronic states, 2 runs (84 to 92 atoms): 85 to 124 s each on 16 vCPUs (AMD EPYC).", "optB88-vdW single point on a slab, with a search for lower electronic states, 2 runs (84 to 92 atoms): 35 to 48 s each on 16 vCPUs (AMD EPYC).", "RPBE single point on a slab, with a search for lower electronic states, 2 runs (84 to 92 atoms): 26 to 39 s each on 16 vCPUs (AMD EPYC).", "rev-vdW-DF2 force constants of an adsorbate by finite differences in the DFT code, 2 runs (92 atoms): 334 to 425 s each on 16 vCPUs (AMD EPYC)."]}